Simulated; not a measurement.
{"formula": "AgFe2GaTe4", "space_group": "I-42m", "property": "infrared spectrum", "method": {"name": "r²SCAN+rVV10, from the harmonic vibrations at Γ and the Born charges, with those charges from Berry phases, and with the electronic permittivity in PBEsol+U (U = 3.5 eV on Fe)", "program": "dft", "known_error": "In our tests of r²SCAN on 200 measured infrared and Raman lines of 41 crystals, half of the frequencies were within 1.6% and nine in ten within 7%, soft ones worst, but no intensity was compared with a measurement; none of those tests was on a magnet."}, "notes": ["By symmetry, the optical modes are 2A1 + 2B1, seen in Raman spectra alone; 4B2 + 6E, seen in both Raman and infrared spectra; and A2, seen in neither.", "Only a few kinds of bond are examined in naming a mode's motion, so it may also stretch others.", "The magnetic order has less symmetry than the atoms, and the modes are averaged over its domains, so any splitting that it causes is left out.", "The lines are at their harmonic, transverse frequencies. Stability away from Γ wasn't calculated. Intensities are areas, averaged over directions and for a mole of the formula as it's written. A relative one has the largest as 100, and is null where symmetry forbids the line. Brackets give the direction of the field that is absorbed. Only the main shares of the kinetic energy are given.", "The values leave out spin–orbit coupling.", "The remaining notes are on the crystal's structure and ground state.", "r²SCAN's large moments can open a gap in a chalcogenide or pnictide of Fe, Co or Ni that is really a metal, as FeSe is, though a real gap may also be over twice as wide.", "r²SCAN+rVV10 can choose the wrong magnetic order, or give one to a crystal that really has none."], "caution": "Some of these results are doubtful; see the notes after them.", "values": {"infrared_active_lines": 10, "strongest_line_cm-1": 209, "its_intensity_km_per_mol": 557, "total_intensity_km_per_mol": 825, "highest_polar_longitudinal_frequency_cm-1": 222, "lines": [{"frequency_cm-1": 41, "symmetry": "E (⊥ c)", "relative_intensity": 0, "raman_active": true, "kinetic_energy": "Te 51%, Ag 33%"}, {"frequency_cm-1": 55, "symmetry": "B2 (∥ c)", "relative_intensity": 0, "raman_active": true, "kinetic_energy": "Ag 43%, Te 40%"}, {"frequency_cm-1": 64, "symmetry": "E (⊥ c)", "relative_intensity": 0, "raman_active": true, "kinetic_energy": "Te 61%, Ga 21%"}, {"frequency_cm-1": 75, "symmetry": "B1", "relative_intensity": null, "raman_active": true, "kinetic_energy": "Te 62%, Fe 38%"}, {"frequency_cm-1": 126, "symmetry": "A1", "relative_intensity": null, "raman_active": true, "kinetic_energy": "Te 100%"}, {"frequency_cm-1": 128, "symmetry": "A2", "relative_intensity": null, "raman_active": false, "kinetic_energy": "Te 100%"}, {"frequency_cm-1": 131, "symmetry": "E (⊥ c)", "relative_intensity": 2, "raman_active": true, "kinetic_energy": "Ag 50%, Te 42%"}, {"frequency_cm-1": 136, "symmetry": "A1", "relative_intensity": null, "raman_active": true, "kinetic_energy": "Te 100%"}, {"frequency_cm-1": 136, "symmetry": "B2 (∥ c)", "relative_intensity": 5, "raman_active": true, "kinetic_energy": "Te 50%, Ag 43%"}, {"frequency_cm-1": 193, "symmetry": "B2 (∥ c)", "relative_intensity": 0, "raman_active": true, "kinetic_energy": "Fe 78%", "motion": "stretches Fe–Te"}, {"frequency_cm-1": 195, "symmetry": "B1", "relative_intensity": null, "raman_active": true, "kinetic_energy": "Fe 62%, Te 38%", "motion": "stretches Fe–Te"}, {"frequency_cm-1": 197, "symmetry": "E (⊥ c)", "relative_intensity": 9, "raman_active": true, "kinetic_energy": "Ga 56%, Te 25%, Fe 19%", "motion": "stretches Ga–Te"}, {"frequency_cm-1": 201, "symmetry": "E (⊥ c)", "relative_intensity": 3, "raman_active": true, "kinetic_energy": "Fe 71%, Te 27%", "motion": "stretches Fe–Te"}, {"frequency_cm-1": 209, "symmetry": "E (⊥ c)", "relative_intensity": 100, "raman_active": true, "kinetic_energy": "Fe 60%, Te 31%", "motion": "stretches Fe–Te"}, {"frequency_cm-1": 213, "symmetry": "B2 (∥ c)", "relative_intensity": 28, "raman_active": true, "kinetic_energy": "Ga 59%, Te 36%", "motion": "stretches Ga–Te"}]}, "structure": {"cell": {"a": 6.135, "c": 12.218}, "sites": [["Ag", "2a", 0, 0, 0], ["Fe", "4d", 0, 0.5, 0.25], ["Ga", "2b", 0, 0, 0.5], ["Te", "8i", 0.2411, 0.2411, 0.3698]], "relaxed_in": "r²SCAN+rVV10", "starting_structure": "a calculated one from the Materials Project"}, "ground_state": {"method": "r²SCAN+rVV10", "program": "dft", "energy_above_hull_meV_per_atom": 83, "magnetic_order": "antiferromagnetic"}, "notes_on_the_results": {"notes": ["HSE06 gave no electronic permittivity. The response to a field didn't converge with the k-points of our usual mesh, and no finer one was run. So PBEsol stood in for HSE06, with a U of 3.5 eV on Fe. In our tests PBEsol+U's value was 8 to 34% above HSE06's in seven magnets, and 81% in one with a narrow gap, so it doesn't compare well with another crystal's in HSE06.", "The Born charges, as means over directions and each element's atoms, are 0.75 for Ag, 1.64 for Fe, 2.35 for Ga and −1.59 for Te. A line's dipole needn't follow from the mean Born charges, since their principal values run from 0.74 to 2.08 for Fe and from −1.99 to −1.00 for Te."]}, "run_times": {"this_property": ["r²SCAN+rVV10 finite-difference Γ-point phonons with their ground state (8 atoms, 180 k-points, spin-polarised): 35 min on 16 vCPUs (AMD EPYC).", "r²SCAN+rVV10 single point with Berry-phase polarisation, 18 runs (8 atoms, 6×6×6 k-mesh, spin-polarised): 1.9 to 4.7 min each on 16 vCPUs (AMD EPYC), summing to 49 min.", "HSE06 single point (8 atoms, 32 k-points, spin-polarised): 71 s on 16 vCPUs (AMD EPYC).", "HSE06 DFPT permittivity and Born charges with their ground state (8 atoms, 32 k-points, spin-polarised): 63 min on 32 vCPUs (AMD EPYC).", "PBEsol+U single point, 5 runs (spin-polarised): from 18 s (16 atoms, 16 k-points, light settings) to 50 s (8 atoms, 180 k-points) on 4 vCPUs (AMD EPYC), summing to 2.8 min.", "PBEsol+U single point (16 atoms, 90 k-points, spin-polarised): 38 s on 16 vCPUs (AMD EPYC).", "PBEsol+U search for the lowest filling of the orbitals, 2 runs (16 atoms, 8 k-points, spin-polarised, light settings): 20 to 72 s each on 4 vCPUs (AMD EPYC).", "PBEsol+U single point with band energies, 3 runs (8 atoms, 180 k-points, spin-polarised): from 23 s (bands at 40 k-points) to 44 s (bands at 110 k-points) on 16 vCPUs (AMD EPYC), summing to 91 s.", "PBEsol+U single point with band energies, 2 runs (8 atoms, 180 k-points, bands at 30 k-points, spin-polarised): 62 to 68 s each on 4 vCPUs (AMD EPYC).", "PBEsol+U DFPT permittivity and Born charges with their ground state (8 atoms, 32 k-points, spin-polarised): 2.1 min on 16 vCPUs (AMD EPYC).", "PBEsol+U DFPT permittivity and Born charges with their ground state (8 atoms, 5×5×5 k-mesh, 10×10×10 k-mesh for the field's response in a reduced basis, spin-polarised): 6.6 min on 32 vCPUs (AMD EPYC).", "Together these used 62 vCPU-hours."]}}